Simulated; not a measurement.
{"material": "amorphous SiO₂/largely crystalline HfO₂ with an oxide layer of 75% Tc and 25% Zr", "family": "dipole layers between amorphous silica and largely crystalline hafnia", "design": {"dopant": "Tc", "codopant": "Zr", "share": 25}, "added_cations_1e14_per_cm2": {"Tc": 5.44, "Zr": 1.81}, "method": "Learned potentials made this structure. NEP89 quenched the two films, and PET-MAD relaxed them, and then, with every mass set to 25 u, melted the middle of the stack at 5000 K, held it at 3200 K for 4.5 ps, cooled it to 1400 K in 9 ps and then to 100 K, and relaxed it. r²SCAN at 500 eV (PAW, Γ point, dipole correction) then relaxed it for up to 12 steps, towards 0.12 eV/Å. Atoms tagged 0 stayed where the potentials put them, and those tagged 2 moved as one body. The undoped stacks' and crystalline oxides' values were calculated beforehand in the DFT code, with the same PAW files. A threshold shift is the vacuum step of a blank, which is the same stack with a layer of HfO₂, less this stack's. In trials with Tc alone, no chain of bonds joined the silica to the hafnia in 8 of 11 cells. The shift of such a cell is that of two separate faces with the oxide between them, and not of a bonded gate stack.", "check_against_measurements": "This method missed its check: for six elements, differences between mean shifts were 0.32 V off, where 0.25 was allowed and predicting no change gives 0.44. That supports a large change's direction, and not its size. The other quantities are unchecked. No measured shift was compared for Tc. No measured shift was compared for Zr.", "limits": "There is no silicon channel, gate metal or fixed charge, and the layer was put at the interface by hand. The potentials have no explicit long-range electrostatics. PET-MAD's energies favour large dipoles more than r²SCAN's do, so it probably exaggerates differences between layers. The slab's free faces can set its gap. The melt's height is fixed by an assumed volume for each oxide, which the added thickness mostly repeats.", "note": "This is one small glass. Its step scatters from glass to glass by 0.6 to 1.2 V, depending on the layer, so only the mean of many is a prediction. A state's shares are as the DFT code divides it among the atoms, and another division would give other shares.", "zero_of_the_shifts": "The blank only adds HfO₂ to HfO₂, which should shift nothing, yet its vacuum step lies 0.26 ± 0.05 V from that of the stack with no layer, for an unknown cause. So the zero of these shifts is unsure by about that much, and those from the blank were mostly more negative than the measured ones. This layer's mean shift is negative from the blank and positive from the stack with no layer, so the calculation doesn't show which way it moves a threshold.", "r2SCAN": {"vacuum_step_hafnia_less_silica_eV": 1.15, "slab_gap_eV": 0.293, "highest_filled_state_shares": {"O": 0.95, "Si": 0.0, "Hf": 0.05, "Tc": 0.0, "Zr": 0.0}, "lowest_empty_state_shares": {"O": 0.5, "Si": 0.01, "Hf": 0.0, "Tc": 0.48, "Zr": 0.01}, "threshold_shift_V": -3.535, "largest_force_left_eV_per_angstrom": 0.761, "dopants": {"Tc": {"effective_coordination_number": 3.88, "oxygen_bond_angstrom": 1.709, "share_of_its_oxygens_on_Si": 0.08, "share_of_its_oxygens_on_Hf": 0.17}, "Zr": {"effective_coordination_number": 4.93, "oxygen_bond_angstrom": 2.056, "share_of_its_oxygens_on_Si": 0.25, "share_of_its_oxygens_on_Hf": 0.25}}, "Si_O_Si_bridges": 45, "oxygens_on_one_Si": 5, "O_O_bonds": 0}, "structure_from_the_learned_potentials": {"cell_angstrom": [10.5, 10.5, 32.0], "elements": "O Si Si Si O O O Si O O O Si Si O Si O Si Si Si O Si O O Si O O O Si Si O O O O O Si O O Si O O Si O O O O Si O O Si O O O O Si O Si O O O Si Si O O Si O O O O O O O O Hf O O Hf O O O O Hf O O Hf Hf O Hf O O O Hf O Hf O O O O O Hf O Hf O O O Hf O O Hf O O Hf Hf O O Hf O O O O Hf Hf O O O O Hf O Hf O O Hf O O O Hf O O O Hf O Hf O O Hf Tc Tc O O O Zr Zr O O O O Tc O Tc O Tc O O O O O O O O O O Tc O O O O O O", "tags": "111000111110010001101110010110011100010110000011001010110000011100100001212122111212211222111112212121112212111121222211221111222212112222221121111111111111111111111111111111111", "positions_angstrom": [[4.564, 2.554, 12.426], [5.243, 3.115, 11.076], [6.673, 7.053, 9.266], [1.159, 3.825, 6.137], [6.919, 7.622, 6.153], [6.469, 1.469, 6.374], [10.432, 4.126, 10.033], [9.675, 3.374, 11.213], [8.521, 9.863, 13.524], [7.516, 0.002, 11.196], [4.157, 9.844, 11.554], [8.874, 3.632, 6.462], [10.361, 4.846, 8.638], [6.504, 1.085, 13.435], [3.841, 4.795, 5.941], [1.033, 4.197, 7.724], [7.846, 0.888, 7.051], [7.485, 1.253, 10.133], [3.217, 10.28, 10.304], [4.77, 3.497, 5.542], [7.515, 5.25, 11.498], [0.058, 0.604, 10.752], [5.883, 8.922, 19.117], [8.081, 8.376, 7.036], [1.217, 0.791, 8.374], [8.861, 4.541, 12.011], [1.856, 8.238, 7.554], [4.218, 8.952, 12.9], [0.739, 10.268, 9.558], [8.982, 2.022, 6.756], [10.392, 9.069, 9.006], [6.294, 4.225, 11.57], [5.913, 7.754, 10.521], [6.096, 9.015, 12.924], [2.26, 1.358, 7.271], [3.602, 4.779, 7.54], [3.718, 9.927, 8.764], [7.188, 10.318, 12.752], [2.317, 4.683, 5.348], [8.543, 2.38, 10.609], [5.205, 2.015, 13.805], [7.567, 8.204, 8.596], [1.594, 2.268, 6.122], [10.159, 4.002, 5.511], [4.715, 6.122, 5.619], [6.066, 3.047, 6.425], [7.129, 6.491, 12.516], [5.995, 1.888, 10.313], [0.318, 7.854, 8.03], [0.245, 6.421, 8.804], [1.889, 9.382, 10.337], [8.157, 9.908, 6.495], [4.143, 1.218, 14.651], [4.162, 3.597, 8.482], [0.383, 2.706, 12.06], [5.973, 7.502, 12.093], [7.372, 3.883, 5.9], [3.384, 2.216, 8.083], [7.768, 0.681, 8.637], [3.17, 9.232, 7.388], [5.41, 7.195, 6.629], [4.181, 3.82, 10.076], [7.561, 5.873, 9.983], [1.199, 1.339, 11.688], [5.585, 6.609, 8.144], [2.811, 0.039, 6.494], [2.594, 1.272, 10.741], [9.612, 7.793, 6.909], [8.996, 4.578, 7.785], [4.389, 8.449, 6.697], [5.712, 3.369, 7.997], [4.447, 7.356, 12.623], [4.158, 10.467, 26.223], [9.893, 3.466, 21.022], [5.63, 10.468, 24.838], [3.172, 10.46, 22.512], [2.865, 8.724, 26.595], [8.15, 6.966, 24.644], [9.997, 1.978, 16.594], [7.006, 8.697, 22.984], [0.37, 1.599, 21.311], [8.154, 3.467, 24.645], [9.543, 8.673, 22.78], [4.158, 3.467, 26.226], [6.742, 5.22, 25.129], [1.765, 10.465, 21.08], [0.48, 5.259, 21.419], [5.625, 6.968, 24.836], [0.059, 1.717, 26.646], [0.058, 8.718, 26.648], [5.754, 1.643, 21.282], [7.08, 6.989, 20.985], [8.339, 3.477, 22.492], [6.992, 1.726, 22.976], [1.939, 3.812, 20.754], [2.905, 10.468, 24.637], [5.306, 8.716, 26.651], [1.758, 8.727, 22.99], [9.41, 3.467, 26.226], [4.284, 8.743, 22.849], [1.492, 5.222, 25.124], [1.706, 1.834, 22.886], [9.524, 5.196, 22.831], [4.296, 5.089, 22.47], [1.495, 1.719, 25.123], [0.374, 6.97, 24.833], [1.76, 2.416, 15.164], [6.745, 1.717, 25.131], [4.211, 2.93, 20.614], [9.476, 1.689, 22.762], [5.737, 8.75, 21.331], [8.414, 6.946, 22.512], [5.63, 3.468, 24.839], [7.014, 5.248, 22.966], [1.494, 8.72, 25.121], [0.379, 10.469, 24.832], [0.057, 5.219, 26.648], [5.303, 5.219, 26.652], [0.322, 1.398, 19.112], [3.136, 3.406, 22.461], [9.408, 6.968, 26.225], [8.156, 10.461, 24.645], [1.763, 5.138, 23.012], [1.875, 0.432, 16.952], [4.299, 1.739, 22.804], [8.398, 10.415, 22.535], [2.903, 3.47, 24.642], [9.413, 10.465, 26.225], [8.116, 5.22, 26.599], [8.119, 1.72, 26.6], [0.519, 8.692, 21.324], [2.863, 5.224, 26.595], [7.062, 10.468, 21.065], [6.867, 3.505, 21.043], [6.744, 8.718, 25.129], [2.898, 6.977, 24.639], [0.378, 3.47, 24.833], [2.866, 1.72, 26.594], [4.155, 6.97, 26.224], [5.307, 1.717, 26.651], [3.217, 6.974, 22.53], [0.838, 8.442, 19.126], [8.116, 8.717, 26.602], [5.822, 5.396, 21.116], [0.862, 1.759, 17.533], [1.688, 7.345, 18.072], [2.416, 4.489, 13.299], [3.358, 9.245, 14.153], [1.918, 5.721, 18.747], [2.332, 0.416, 14.839], [3.367, 4.055, 19.172], [6.371, 5.15, 16.75], [10.112, 7.482, 13.612], [1.546, 0.602, 13.05], [4.565, 3.142, 17.45], [5.947, 3.564, 16.498], [5.739, 10.339, 16.721], [1.886, 4.208, 14.871], [4.561, 10.436, 21.027], [9.59, 8.756, 14.557], [7.235, 2.612, 16.975], [8.112, 10.277, 18.069], [8.656, 8.179, 15.812], [5.946, 1.307, 19.08], [4.578, 7.106, 21.027], [1.805, 6.946, 21.158], [5.729, 3.298, 14.681], [4.899, 5.15, 19.319], [0.357, 4.878, 15.094], [9.839, 6.912, 20.978], [6.439, 10.336, 18.266], [0.79, 7.234, 16.644], [0.442, 9.674, 15.12], [9.794, 10.401, 21.012], [3.179, 8.011, 17.686], [1.798, 3.19, 17.788], [3.009, 4.924, 15.935]]}, "structure_after_r2SCAN": {"cell_angstrom": [10.5, 10.5, 32.0], "elements": "O Si Si Si O O O Si O O O Si Si O Si O Si Si Si O Si O O Si O O O Si Si O O O O O Si O O Si O O Si O O O O Si O O Si O O O O Si O Si O O O Si Si O O Si O O O O O O O O Hf O O Hf O O O O Hf O O Hf Hf O Hf O O O Hf O Hf O O O O O Hf O Hf O O O Hf O O Hf O O Hf Hf O O Hf O O O O Hf Hf O O O O Hf O Hf O O Hf O O O Hf O O O Hf O Hf O O Hf Tc Tc O O O Zr Zr O O O O Tc O Tc O Tc O O O O O O O O O O Tc O O O O O O", "tags": "111000111110010001101110010110011100010110000011001010110000011100100001212122111212211222111112212121112212111121222211221111222212112222221121111111111111111111111111111111111", "positions_angstrom": [[4.632, 2.586, 12.482], [5.244, 3.098, 11.084], [6.668, 7.06, 9.278], [1.159, 3.825, 6.137], [6.919, 7.622, 6.153], [6.469, 1.469, 6.374], [10.432, 4.122, 10.024], [9.668, 3.382, 11.211], [8.635, 9.942, 13.554], [7.593, 0.014, 11.204], [4.24, 9.901, 11.484], [8.874, 3.632, 6.462], [10.361, 4.846, 8.638], [6.566, 1.119, 13.409], [3.841, 4.795, 5.941], [1.033, 4.197, 7.724], [7.846, 0.888, 7.051], [7.494, 1.25, 10.142], [3.222, 10.308, 10.3], [4.77, 3.497, 5.542], [7.506, 5.263, 11.489], [0.07, 0.606, 10.76], [6.324, 9.916, 18.795], [8.081, 8.376, 7.036], [1.217, 0.791, 8.374], [8.856, 4.557, 11.996], [1.856, 8.238, 7.554], [4.298, 9.109, 12.896], [0.741, 10.268, 9.569], [8.982, 2.022, 6.756], [10.392, 9.069, 9.006], [6.303, 4.227, 11.496], [5.91, 7.747, 10.535], [6.174, 9.069, 12.905], [2.26, 1.358, 7.271], [3.602, 4.779, 7.54], [3.718, 9.927, 8.764], [7.292, 10.356, 12.778], [2.317, 4.683, 5.348], [8.542, 2.402, 10.579], [5.391, 2.157, 13.868], [7.567, 8.204, 8.596], [1.594, 2.268, 6.122], [10.159, 4.002, 5.511], [4.715, 6.122, 5.619], [6.066, 3.047, 6.425], [7.091, 6.48, 12.518], [5.994, 1.864, 10.318], [0.318, 7.854, 8.03], [0.245, 6.421, 8.804], [1.902, 9.395, 10.34], [8.157, 9.908, 6.495], [4.321, 1.539, 14.846], [4.162, 3.597, 8.482], [0.362, 2.706, 12.06], [5.969, 7.54, 12.123], [7.372, 3.883, 5.9], [3.384, 2.216, 8.083], [7.768, 0.681, 8.637], [3.17, 9.232, 7.388], [5.41, 7.195, 6.629], [4.175, 3.788, 10.074], [7.584, 5.897, 9.975], [1.204, 1.347, 11.708], [5.585, 6.609, 8.144], [2.811, 0.039, 6.494], [2.588, 1.292, 10.73], [9.612, 7.793, 6.909], [8.996, 4.578, 7.785], [4.389, 8.449, 6.697], [5.712, 3.369, 7.997], [4.443, 7.495, 12.664], [4.499, 11.42, 25.931], [10.251, 4.425, 20.781], [5.972, 11.421, 24.546], [3.512, 11.422, 22.206], [3.207, 9.677, 26.303], [8.492, 7.919, 24.352], [10.292, 3.168, 16.277], [7.347, 9.656, 22.678], [0.686, 2.538, 21.065], [8.495, 4.42, 24.353], [9.897, 9.631, 22.502], [4.499, 4.42, 25.934], [7.084, 6.173, 24.838], [2.092, 11.416, 20.763], [0.804, 6.23, 21.162], [5.967, 7.921, 24.544], [0.4, 2.67, 26.354], [0.4, 9.672, 26.357], [6.102, 2.594, 21.0], [7.421, 7.954, 20.692], [8.68, 4.433, 22.221], [7.34, 2.662, 22.673], [2.315, 4.908, 20.403], [3.246, 11.421, 24.346], [5.647, 9.669, 26.359], [2.103, 9.671, 22.675], [9.751, 4.42, 25.934], [4.622, 9.698, 22.531], [1.833, 6.175, 24.832], [2.058, 2.804, 22.571], [9.857, 6.165, 22.565], [4.638, 6.034, 22.161], [1.837, 2.672, 24.831], [0.715, 7.924, 24.541], [2.016, 2.816, 14.52], [7.087, 2.67, 24.839], [4.514, 3.817, 20.295], [9.816, 2.633, 22.506], [6.066, 9.702, 21.034], [8.747, 7.911, 22.232], [5.971, 4.421, 24.547], [7.353, 6.211, 22.66], [1.836, 9.673, 24.83], [0.72, 11.422, 24.54], [0.398, 6.172, 26.357], [5.645, 6.172, 26.36], [0.479, 2.599, 18.866], [3.478, 4.369, 22.177], [9.749, 7.921, 25.934], [8.497, 11.414, 24.354], [2.115, 6.104, 22.716], [1.957, 1.357, 16.814], [4.648, 2.704, 22.512], [8.726, 11.366, 22.251], [3.244, 4.423, 24.35], [9.754, 11.418, 25.933], [8.458, 6.173, 26.308], [8.46, 2.673, 26.309], [0.844, 9.639, 21.051], [3.204, 6.177, 26.303], [7.399, 11.413, 20.753], [7.195, 4.454, 20.776], [7.085, 9.671, 24.837], [3.24, 7.93, 24.348], [0.719, 4.423, 24.542], [3.208, 2.674, 26.302], [4.496, 7.923, 25.932], [5.648, 2.67, 26.36], [3.542, 7.928, 22.224], [1.173, 9.322, 18.728], [8.458, 9.67, 26.31], [6.185, 6.361, 20.848], [1.074, 2.816, 17.288], [1.977, 8.366, 17.551], [2.41, 4.719, 12.409], [3.536, 9.6, 14.143], [2.551, 6.85, 18.16], [2.487, 0.779, 14.833], [3.748, 4.991, 18.892], [6.229, 6.06, 15.754], [10.617, 8.045, 13.677], [1.591, 0.612, 13.052], [4.857, 4.046, 17.132], [6.154, 4.439, 16.075], [6.622, 11.375, 16.445], [2.27, 4.543, 14.081], [4.894, 11.399, 20.711], [9.856, 9.114, 14.693], [7.587, 4.055, 16.834], [8.738, 11.225, 18.092], [8.864, 8.356, 15.8], [6.455, 2.313, 18.78], [4.912, 8.047, 20.712], [2.143, 7.902, 20.82], [6.123, 3.47, 14.502], [5.313, 6.027, 19.005], [0.949, 5.433, 14.614], [10.169, 7.874, 20.689], [7.056, 11.326, 18.086], [0.91, 8.046, 16.253], [0.356, 10.382, 15.306], [10.122, 11.35, 20.719], [3.242, 9.295, 16.912], [2.169, 4.148, 17.383], [3.69, 5.142, 14.799]]}, "run_times": ["melt and quench of 2 cells with the learned potential PET-MAD, 64 runs (177 atoms): 2,389 to 5,946 s each on 4 vCPUs (AMD EPYC, Intel Xeon).", "r²SCAN relaxation, 128 runs (177 atoms): 175 to 1,146 s each on 16 vCPUs (AMD EPYC, Intel Xeon).", "HSE06 single point, 2 runs (177 atoms): 829 to 1,433 s each on 16 vCPUs (AMD EPYC, Intel Xeon)."]}